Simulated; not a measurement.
{"formula": "La6IrPt2N", "space_group": "P2_1/c", "property": "Bader charges", "method": {"name": "r²SCAN, with Bader's analysis of the density", "program": "our DFT code", "known_error": "In our tests on over 100 crystals, our DFT code's and VASP's mean charges of an element differed by 0.01 e in the median, and by about 0.3 e at most, in perchlorates, where our DFT code's match a calculation with all the electrons."}, "notes": ["Sites are numbered by element in the order of the structure's list, and are given only where an element's atoms differ by 0.05 e or more.", "A Bader charge is not an oxidation state: in a salt it's usually smaller, and in an alloy it also counts how the atoms share the space.", "Our own script averages the atoms' charges, and gives any maximum of the density on a bond between two like atoms of a non-metal or metalloid to those atoms.", "Electrons between the atoms, as in an electride, count as an atom's unless the density has a maximum there.", "The values leave out spin–orbit coupling."], "structure": {"cell": {"a": 6.913, "b": 7.52, "c": 12.389, "beta": 122.52}, "sites": [["La", "4e", 0.1298, 0.0436, 0.2608], ["La", "4e", 0.266, 0.6722, 0.0699], ["La", "4e", 0.3969, 0.1938, 0.0618], ["Ir", "2a", 0, 0, 0], ["Pt", "4e", 0.3064, 0.0997, 0.7611], ["N", "2d", 0.5, 0, 0.5]], "relaxed_in": "r²SCAN", "starting_structure": "a calculated one from the Alexandria database"}, "values": {"mean_charges_e": {"La": 1.31, "Ir": -1.89, "Pt": -2.09, "N": -1.82}, "charges_of_unlike_sites_e": {"La1": 1.28, "La2": 1.33, "La3": 1.33}, "mean_basin_volumes_Å3": {"La": 25.1, "Ir": 31.7, "Pt": 36.3, "N": 16.4}}, "ground_state": {"method": "r²SCAN", "program": "our DFT code", "energy_above_hull_meV_per_atom": 45, "magnetic_order": "none"}, "run_times": {"this_property": ["Our DFT code, r²SCAN single point with Bader charges (20 atoms, 168 k-points): 53 s on 16 vCPUs (Intel Xeon)."]}}